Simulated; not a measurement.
{"formula": "FeCo5In4", "space_group": "P4/mmm", "property": "electric field gradients and quadrupole couplings", "method": {"name": "r²SCAN", "program": "dft", "known_error": "In our tests on 74 crystals, none a known magnet or with a U, 83 quadrupole couplings lay typically 10% from the measured ones, but small ones can be far off, and in four salts with nearly degenerate d orbitals Fe's Mössbauer splittings were mostly 1.6 to 3 times too large."}, "notes": ["The gradients are for atoms at rest. Vzz is the tensor's principal value of largest size. A coupling is the size of eQVzz/h, for the isotope's tabulated quadrupole moment Q (Stone, IAEA, INDC(NDS)-0833, 2021). A site's number counts its element's sites in the structure's order.", "Spin–orbit coupling is left out, which can move the gradients at and beside In. In our tests it moved some heavy elements' by next to nothing, and Bi's in Bi₂Se₃ by over half.", "The gradients are those of the magnetic state, whose order, uneven filling of the orbitals or slight distortion can give a site a gradient or an asymmetry that the structure's symmetry forbids. Where it makes a site's atoms differ, the largest is given. An NQR line leaves out the hyperfine field of that order, which would split it.", "The remaining notes are on the crystal's structure and ground state.", "r²SCAN puts the magnetic metals Cr, Fe and Co too low in energy beside many of their compounds, so one that has been made can seem unstable, most of all where that element is among its competing phases.", "r²SCAN can give a metal moments that are too large, or that the real one lacks, and can choose the wrong order."], "caution": "Some of these results are doubtful; see the notes after them.", "structure": {"cell": {"a": 3.053, "c": 15.374}, "sites": [["Fe", "1a", 0, 0, 0], ["Co", "1d", 0.5, 0.5, 0.5], ["Co", "2h", 0.5, 0.5, 0.0846], ["Co", "2h", 0.5, 0.5, 0.2935], ["In", "2g", 0, 0, 0.1906], ["In", "2g", 0, 0, 0.3961]], "relaxed_in": "r²SCAN", "starting_structure": "a guess, made by putting other elements into a known structure and scaling its cell"}, "values": {"sites": {"Fe": {"Vzz_1e21_V_per_m2": 0.63, "asymmetry": 0.0}, "Co1": {"Vzz_1e21_V_per_m2": 4.7, "asymmetry": 0.0, "isotope": "59Co", "quadrupole_coupling_size_MHz": 47.8, "highest_NQR_line_MHz": 10.2}, "Co2": {"Vzz_1e21_V_per_m2": -1.58, "asymmetry": 0.0, "isotope": "59Co", "quadrupole_coupling_size_MHz": 16.0, "highest_NQR_line_MHz": 3.44}, "Co3": {"Vzz_1e21_V_per_m2": -1.14, "asymmetry": 0.0, "isotope": "59Co", "quadrupole_coupling_size_MHz": 11.6, "highest_NQR_line_MHz": 2.48}, "In1": {"Vzz_1e21_V_per_m2": -1.26, "asymmetry": 0.0, "Vzz_axis": "along c (towards a neighbouring Fe)", "isotope": "115In", "quadrupole_coupling_size_MHz": 23.5, "highest_NQR_line_MHz": 3.92}, "In2": {"Vzz_1e21_V_per_m2": 0.98, "asymmetry": 0.0, "Vzz_axis": "along c", "isotope": "115In", "quadrupole_coupling_size_MHz": 18.4, "highest_NQR_line_MHz": 3.06}}}, "ground_state": {"method": "r²SCAN", "program": "dft", "energy_above_hull_meV_per_atom": 173, "magnetic_order": "ferrimagnetic"}, "notes_on_the_results": {"notes": ["By Löwdin's projections, In1's p orbital along the axis of Vzz holds 0.90 electrons, and the two across it 0.82 each on average; In2's p orbital along the axis of Vzz holds 0.80 electrons, and the two across it 0.81 each on average. These counts move charge from anions to cations, so they compare only between sites with like neighbours, and to about 0.03 electron. In our tests an imbalance of under 0.2 electron followed the gradient poorly.", "At Fe, Co1, Co2 and Co3, a coarser mesh of k-points may change the gradient by up to a quarter, or by 0.04 × 10²¹ V/m² where it is small."]}, "run_times": {"this_property": ["r²SCAN single point with electric field gradients, 2 runs (10 atoms, spin-polarised): 63 s (1,350 k-points) and 1.9 min (2,888 k-points) on 16 vCPUs (AMD EPYC).", "r²SCAN single point (10 atoms, 676 k-points, spin-polarised): 42 s on 16 vCPUs (AMD EPYC).", "Together these used 59 vCPU-minutes."]}}